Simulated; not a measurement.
{"formula": "MgZrN2", "space_group": "R-3m", "property": "point defect", "of": {"defect": "N vacancy"}, "method": {"name": "DD-RSH-CAM supercell at one k-point, with the atoms held where r²SCAN left them after a search in PBEsol, and corrected for its size", "program": "VASP 6.6.1, with our DFT code for the band gap and the permittivities, and pydefect 0.10.1 for the correction", "known_error": "Seven anion vacancies' levels were 0.2 eV from measured ones on average."}, "notes": ["Charges from +3 to +1 were calculated, in a supercell of 60 atoms whose images lie 9.6 Å apart. There, at one mean-value k-point, away from Γ, VASP relaxed five defect structures with PBEsol, and then, with r²SCAN, the best at each charge that the defect held. A relaxation stops, often at its first step in the second functional, once it is predicted to gain under 4 meV more in the first or 8 meV in the second, and that gain is counted. One that runs out of steps may have up to 50 meV left. The size correction (after Kumagai and Oba) uses a static permittivity of 24 to 62 by axis.", "VASP then ran DD-RSH-CAM on three of the defect's structures and on the perfect cell, with the atoms held. Those are the states that were stable in r²SCAN or might become so, and the hybrid hasn't tested any other charge. The valence-band top is the perfect cell's highest level, moved by r²SCAN's step from its k-point to the true top, and the gap of 2.2 eV is DD-RSH-CAM's by our DFT code. DD-RSH-CAM's share of exact exchange falls from 100% at short range to 13% at long range, which is the inverse of the crystal's electronic permittivity, and is half way between at 0.3 Å. Where a band edge is made of d levels whose shell isn't full, DD-RSH-CAM's gap can be far too wide: by 1 to 3 eV in the monoxides from MnO to NiO (Liu et al., 2020, J. Phys.: Condens. Matter 32, 015502). In our tests it is 0.7 eV too wide in TiO₂, whose shell is empty, and in LiCoO₂, whose cobalt has no moment, it is 6.5 eV where HSE06 gives 4.2.", "A shallow level's depth isn't the hybrid's own, since the model takes its mass and permittivity from the study in r²SCAN.", "The remaining notes are on the crystal's structure and ground state.", "The gap in r²SCAN is typically 20 to 30% too narrow, by our tests."], "caution": "Some of these results are doubtful; see the notes after them.", "values": {"host_band_gap_eV": 2.23, "stable_charges": [3, 2, 1, 0], "further_charges_may_be_stable": true, "transition_levels": [{"charges": "+3/+2", "above_valence_band_eV": 0.96, "below_conduction_band_eV": 1.27}, {"charges": "+2/+1", "above_valence_band_eV": 1.63, "below_conduction_band_eV": 0.6}, {"charges": "+1/0", "above_valence_band_eV": 2.23, "below_conduction_band_eV": 0.0, "kind": "shallow donor"}]}, "structure": {"cell": {"a": 3.214, "c": 15.383}, "sites": [["Mg", "3a", 0, 0, 0], ["Zr", "3b", 0, 0, 0.5], ["N", "6c", 0, 0, 0.2461]], "relaxed_in": "r²SCAN", "starting_structure": "a calculated one from the Alexandria database"}, "ground_state": {"method": "r²SCAN", "program": "our DFT code", "energy_above_hull_meV_per_atom": 11, "magnetic_order": "none"}, "notes_on_the_results": {"notes": ["As the Fermi level rises through the gap, the defect's charge goes from +3 to +2, then +1, then 0. (+3/+2) lies 0.96 eV above the valence-band top and 1.27 eV below the conduction-band bottom. (+2/+1) lies 1.63 eV above the valence-band top and 0.60 eV below the conduction-band bottom. (+1/0) is shallow: no supercell had that charge, and a hydrogen-like model with a calculated band mass of 0.38 free-electron masses binds it by under 0.01 eV. No negative state was found to be stable in the gap.", "Counting from the valence-band top, the study from r²SCAN's energies, in HSE06's gap of 2.0 eV, has (+3/+2) at 0.88 eV; (+2/+1) at 1.62 eV; (+1/0) shallow, under 0.01 eV from the conduction-band bottom by a hydrogen-like model. That puts (+3/+2) 1.16 eV and (+2/+1) 0.42 eV below HSE06's conduction-band bottom.", "At a charge of +3, its 3 nearest Zr (at first 2.22 Å away) move about 0.2 Å outwards, and its 3 nearest Mg (at first 2.29 Å away) move about 0.2 Å outwards. At a charge of +2, with one unpaired electron and 49% of the atoms' spin on three Zr and three N, its 3 nearest Zr (at first 2.22 Å away) move about 0.15 Å outwards, and its 3 nearest Mg (at first 2.29 Å away) move about 0.15 Å outwards. At a charge of +1, its 3 nearest Zr (at first 2.22 Å away) move about 0.1 Å outwards, and its 3 nearest Mg (at first 2.29 Å away) move about 0.05 Å outwards.", "No run was made at a charge of 0, so a deeper state there isn't ruled out. No run was made at a negative charge, since the search stops where PBEsol shows no level of the defect's own for more electrons, so such a state isn't ruled out. No search was made for a distortion that traps its electron on the host's atoms, and one so light is taken to stay free.", "The remaining notes are on the crystal's structure and ground state.", "The crystal lies 11 meV per atom above another structure of this formula, one from the Materials Project in space group I4_1/amd."]}, "run_times": {"this_property": ["Our DFT code, r²SCAN DFPT permittivity and Born charges with their ground state (4 atoms, 338 k-points, further k-points of its own for the field's response): 17 s on 4 vCPUs (AMD EPYC).", "Our DFT code, RPA@r²SCAN dielectric matrix at one q-point with its ground state (4 atoms, 16 k-points, 412 empty bands, 150 eV screening cutoff): 3 s on 4 vCPUs (Intel Xeon).", "Our DFT code, DD-RSH-CAM single point (4 atoms, 432 k-points): 12 s on 16 vCPUs (AMD EPYC).", "Our DFT code, DD-RSH-CAM's screened stand-in single point with band energies (4 atoms, 432 k-points, bands at 2 k-points): 28 s on 16 vCPUs (AMD EPYC).", "Our DFT code, r²SCAN single point (4 atoms, 196 k-points): 5 s on 4 vCPUs (AMD EPYC).", "Our DFT code, HSE06 single point with band energies (4 atoms, 432 k-points, bands at 2 k-points): 21 s on 16 vCPUs (AMD EPYC).", "Our DFT code, r²SCAN single point with band energies (4 atoms, 500 k-points, bands at 4 k-points): 5 s on 4 vCPUs (AMD EPYC).", "Our DFT code, r²SCAN DFPT Γ-point phonons, permittivity and Born charges with their ground state (4 atoms, 338 k-points, further k-points of its own for the field's response): 26 s on 4 vCPUs (AMD EPYC).", "pydefect, finite-size charge corrections, 11 runs: 1 to 3 s each on 4 vCPUs, summing to 24 s.", "Its runs, timed or not, include those on the perfect crystal, and the semilocal search for the defect's structures."]}}